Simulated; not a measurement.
{"reaction": "La(OiPr)3 → LaH(OiPr)2 + Me2CO", "what": "β-Hydride elimination from OiPr in triisopropoxolanthanum, in the gas", "ligands": {"OiPr": "isopropoxo"}, "about": "Each species is calculated as one uncharged molecule in vacuum, in its lowest form found, whatever its form in a real solid, liquid or vapour. Molecules are chosen to fill series, and some have never been made.", "series": ["β-Hydride elimination from OiPr in M(OiPr)3, in the gas", "β-Hydride elimination from X in LaX3, in the gas"], "method": {"program": "The DFT code, in Gaussian basis sets, with all electrons and scalar relativity (X2C).", "structures": "Shapes, conformers and spins were searched with the learned potential OrbMol-v2. The lowest few of each spin were then relaxed in PBE0-D3(BJ), which also gave the harmonic vibrations. That used x2c-TZVPPall on C and H, and the energies' basis on other atoms.", "energies": "Single points on those structures, each with a search for lower electronic states, in x2c-TZVPPall (quadruple zeta from K on) with added diffuse functions, and with no counterpoise correction. Open shells are unrestricted, and so is a singlet where that lowers it. Each species has the spin that is lowest in ωB97M-V, which is the main method. ωB97M(2) is a double hybrid.", "CCSD(T)": "On restricted Hartree–Fock orbitals, in x2c-TZVPPall, plus MP2's change on going to x2c-QZVPPall with added diffuse functions. Hf to Hg instead have cc-pwCVTZ-PP and cc-pwCVQZ-PP, with core potentials. The valence is correlated, with any shells just under it, and the rest is frozen. It isn't extrapolated to a complete basis.", "thermal_terms": "An ideal gas at 1 bar, of rigid rotors with PBE0-D3(BJ)'s unscaled harmonic vibrations. The entropy of modes under about 100 cm⁻¹ is damped by Grimme's formula. Only one conformer counts, so entropies and free energies of floppy molecules are rough. All the methods share these terms, and the spin–orbit shift.", "charges_and_bond_orders": "Intrinsic charges and spin populations come from the DFT code's own form of intrinsic atomic orbitals, and bond orders are Wiberg–Mayer indices in similar orbitals.", "spin_orbit_coupling": "Its shift is that of self-consistent two-component PBE0, in a triple-zeta basis with spin–orbit core potentials on heavy atoms. A light degenerate radical has its first-order lowering instead, and a free F, Cl or Br atom has its hydride's shift plus that lowering (an atom's from the DFT code's built-in PBE atom)."}, "check_against_measurements": "This kind of step is unchecked, as the check had no such case. On 16 measured enthalpies of reductive elimination (of H2, CH4, SiH4 or a halogen, mostly from groups 13 and 14), ωB97M-V is off by a mean of 11 kJ/mol (3.7%), and passes the marks that were set beforehand.", "check_of_the_search": "Of 139 random reactions that were searched again, with 2.5 times the effort and other random starts, 0 of 263 species and 2 of 32 saddles came out over 4 kJ/mol lower. The largest fall in a barrier was 41 kJ/mol (13%). The reaction enthalpies moved by a mean of 0.1 kJ/mol (0.04%). That leaves out 1 whose repeat hadn't ended.", "products_less_reactants": {"enthalpy_at_298_K_kJ_per_mol": {"ωB97M-V": 228.5, "PBE0-D3(BJ)": 233.7, "r²SCAN-D4": 232.1, "ωB97M(2)": 232.9, "CCSD(T)": 233.3}, "agreement": "The 5 values agree on its sign. They span 5 kJ/mol, or 2% of ωB97M-V's.", "its_parts_kJ_per_mol": {"ωB97M-V electronic energy": 250.7, "spin–orbit shift": -0.1, "PBE0-D3(BJ) zero-point energy": -23.7, "heating to 298 K": 1.5}, "PBE0-D3(BJ)_entropy_at_298_K_J_per_mol_K": 177, "ωB97M-V_Gibbs_energy_at_1_bar_kJ_per_mol": {"298 K": 176, "500 K": 137, "700 K": 99}, "D3(BJ)_dispersion's_part_of_PBE0's_value_kJ_per_mol": 11.3}, "barrier": {"path": "One step, in the reactant's spin, in which a hydrogen moves from the ligand's β carbon to the centre, through a four-membered ring. No other mechanism was searched, and one may be faster.", "no_result": "In 32 tries the learned potential OrbMol-v2 found no saddle point that joins these reactants and products. That doesn't show that there is none."}, "species": [{"species": "La(OiPr)3", "name": "triisopropoxolanthanum", "formula": "C9H21LaO3", "spin": "singlet", "starts_relaxed": {"by the learned potential": 48, "by DFT, until clearly higher": 2}, "in_PBE0-D3(BJ)": {"bonds_to_the_centre": [{"ligand": "OiPr", "count": 3, "distances_Å": {"La–O": 2.14}, "bond_order": 1.01, "relaxed_force_constant_N_per_m": 229, "ligand's_intrinsic_charge_e": -0.41}], "angles_degrees": {"O–La–O": [109, 110, 112]}, "centre's_charge_e": {"intrinsic": 1.22, "Bader": 2.14}, "dipole_moment_D": 3.05, "highest_filled_level_eV": -6.96, "orbital_gap_eV": 5.81, "zero_point_energy_kJ_per_mol": 764.3, "entropy_at_298_K_J_per_mol_K": 627, "strongest_harmonic_infrared_bands_[cm⁻¹,km/mol]": [[1018, 383], [1174, 368], [1189, 370], [2963, 232], [3121, 235]], "atoms_Å": "La 0.000 0.000 0.000; C -2.008 2.427 2.726; C -2.335 0.975 2.418; C -2.076 0.080 3.618; O -1.598 0.536 1.319; H -0.952 2.522 2.995; H -2.194 3.052 1.851; H -2.610 2.804 3.556; H -3.406 0.911 2.169; H -2.306 -0.959 3.375; H -2.683 0.377 4.477; H -1.022 0.137 3.906; C 2.233 -1.775 2.916; C 1.799 -2.509 1.658; C 0.944 -3.720 1.989; O 1.105 -1.646 0.812; H 2.818 -2.421 3.575; H 1.353 -1.429 3.467; H 2.841 -0.905 2.659; H 2.705 -2.860 1.138; H 0.043 -3.405 2.522; H 1.486 -4.430 2.619; H 0.640 -4.233 1.075; C 1.174 4.094 -0.272; C 2.034 2.845 -0.156; C 2.753 2.789 1.181; O 1.254 1.704 -0.332; H 0.667 4.118 -1.238; H 0.414 4.095 0.514; H 1.774 5.001 -0.174; H 2.795 2.878 -0.952; H 3.409 3.652 1.320; H 2.024 2.779 1.996; H 3.357 1.883 1.250"}}, {"species": "LaH(OiPr)2", "name": "hydridodiisopropoxolanthanum", "formula": "C6H15LaO2", "spin": "singlet", "starts_relaxed": {"by the learned potential": 40, "by DFT, until clearly higher": 3}, "in_PBE0-D3(BJ)": {"bonds_to_the_centre": [{"ligand": "H", "count": 1, "distances_Å": {"La–H": 2.156}, "bond_order": 0.83, "relaxed_force_constant_N_per_m": 89, "ligand's_intrinsic_charge_e": -0.39}, {"ligand": "OiPr", "count": 2, "distances_Å": {"La–O": 2.112}, "bond_order": 1.09, "relaxed_force_constant_N_per_m": 246, "ligand's_intrinsic_charge_e": -0.36}], "angles_degrees": {"H–La–O": [109], "O–La–O": [109]}, "centre's_charge_e": {"intrinsic": 1.11, "Bader": 2.05}, "dipole_moment_D": 4.51, "highest_filled_level_eV": -5.83, "orbital_gap_eV": 4.53, "zero_point_energy_kJ_per_mol": 521.1, "entropy_at_298_K_J_per_mol_K": 508, "strongest_harmonic_infrared_bands_[cm⁻¹,km/mol]": [[225, 227], [1029, 173], [1169, 228], [1193, 548], [1274, 463]], "atoms_Å": "La 0.000 0.000 0.000; H -1.806 1.118 0.374; C 3.618 1.383 -1.428; C 2.255 1.945 -1.795; C 2.084 3.368 -1.296; O 1.241 1.131 -1.281; H 4.423 1.984 -1.856; H 3.723 0.359 -1.794; H 3.738 1.373 -0.341; H 2.167 1.951 -2.891; H 2.836 4.031 -1.730; H 1.095 3.747 -1.556; H 2.187 3.398 -0.208; C 2.248 1.186 3.206; C 1.906 -0.260 2.893; C 3.147 -1.070 2.562; O 0.994 -0.320 1.835; H 1.343 1.751 3.433; H 2.924 1.257 4.061; H 2.736 1.650 2.344; H 1.431 -0.702 3.782; H 3.854 -1.069 3.394; H 2.881 -2.105 2.339; H 3.647 -0.647 1.686"}}, {"species": "Me2CO", "name": "acetone", "formula": "C3H6O", "smiles": "CC(C)=O", "spin": "singlet"}], "run_times": ["search over shapes, conformers and spins, with the learned potential OrbMol-v2, 3 runs (10 to 34 atoms): 17 to 282 s each on 4 vCPUs (AMD EPYC, Intel Xeon).", "PBE0-D3(BJ) relaxations and vibrations, in the DFT code, 2 runs (24 to 34 atoms): 575 to 726 s each on 16 vCPUs (AMD EPYC).", "single points in four functionals, with PBE0's charges and bond orders, in the DFT code, 2 runs (24 to 34 atoms): 177 to 305 s each on 16 vCPUs (AMD EPYC).", "PBE0-D3(BJ) relaxations and vibrations, in the DFT code (10 atoms): 15 s on 4 vCPUs (AMD EPYC).", "single points in four functionals, with PBE0's charges and bond orders, in the DFT code (10 atoms): 29 s on 4 vCPUs (AMD EPYC).", "PBE0 single points without and with spin–orbit coupling, in the DFT code (34 atoms): 39 s on 16 vCPUs (AMD EPYC).", "CCSD(T) in a triple-zeta basis, and MP2 in a quadruple-zeta one, in the DFT code, 2 runs (24 to 34 atoms): 34 to 70 s each on one H200.", "PBE0 single points without and with spin–orbit coupling, in the DFT code (24 atoms): 20 s on 8 vCPUs (AMD EPYC).", "PBE0 single points without and with spin–orbit coupling, in the DFT code (10 atoms): 5 s on 4 vCPUs (AMD EPYC).", "CCSD(T) in a triple-zeta basis, and MP2 in a quadruple-zeta one, in the DFT code (10 atoms): 11 s on 8 vCPUs (AMD EPYC).", "search for the saddle point, with the learned potential OrbMol-v2 (34 atoms): 1,346 s on 4 vCPUs (AMD EPYC)."]}